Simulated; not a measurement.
{"formula": "Al4SiC4", "space_group": "P6_3mc", "property": "point defect", "of": {"defect": "C vacancy", "site": ["C", "2b", "1/3", "2/3", 0.9836]}, "method": {"name": "DD-RSH-CAM supercell at one k-point, with the atoms held where r²SCAN left them after a search in PBEsol, and corrected for its size", "program": "VASP 6.6.1, with our DFT code for the band gap and the permittivities, and pydefect 0.10.1 for the correction", "known_error": "Seven anion vacancies' levels were 0.2 eV from measured ones on average."}, "notes": ["The exact exchange is cut off at 7.0 Å, the radius of a sphere of the supercell's volume, but the nearest images lie only 8.7 Å apart. A bond's or an ion's electrons spread over an Å or two, so they partly exchange with their own copies, which lowers the valence band, and can put a level in DD-RSH-CAM too high in the gap by perhaps 0.2 eV.", "The remaining notes are on the crystal's structure and ground state.", "The gap in r²SCAN is typically 20 to 30% too narrow, by our tests."], "caution": "Some of these results are doubtful; see the notes after them.", "structure": {"cell": {"a": 3.276, "c": 21.689}, "sites": [["Al", "2a", 0, 0, 0], ["Al", "2b", "1/3", "2/3", 0.0849], ["Al", "2b", "1/3", "2/3", 0.3035], ["Al", "2b", "1/3", "2/3", 0.8956], ["Si", "2a", 0, 0, 0.1858], ["C", "2a", 0, 0, 0.1], ["C", "2a", 0, 0, 0.3488], ["C", "2b", "1/3", "2/3", 0.2132], ["C", "2b", "1/3", "2/3", 0.9836]], "relaxed_in": "r²SCAN", "starting_structure": "a measured one from the Crystallography Open Database"}, "values": {"stable_charges": null, "transition_levels": null}, "ground_state": {"method": "r²SCAN", "program": "our DFT code", "energy_above_hull_meV_per_atom": 51, "magnetic_order": "none"}, "notes_on_the_results": {"notes": ["Charges from +4 to 0 were calculated, in a supercell of 126 atoms whose images lie 8.7 Å apart. There, at one mean-value k-point, away from Γ, VASP relaxed twelve defect structures with PBEsol, and then, with r²SCAN, the best at each charge that the defect held. A relaxation stops, often at its first step in the second functional, once it is predicted to gain under 4 meV more in the first or 8 meV in the second, and that gain is counted. One that runs out of steps may have up to 50 meV left. The size correction (after Kumagai and Oba) uses a static permittivity of 13.6 to 16.2 by axis. Of three sites it is on the one that is lowest at a charge of +4, by 0.09 and 1.31 eV in PBEsol. Its other charges were started only there, and on another site its levels may differ. Of the four sites that C has, only three were calculated.", "VASP then ran DD-RSH-CAM on three of the defect's structures and on the perfect cell, with the atoms held. Those are the states that were stable in r²SCAN or might become so, and the hybrid hasn't tested any other charge. The valence-band top is the perfect cell's highest level, moved by r²SCAN's step from its k-point to the true top, and the gap of 2.1 eV is DD-RSH-CAM's by our DFT code. DD-RSH-CAM's share of exact exchange falls from 100% at short range to 14% at long range, which is the inverse of the crystal's electronic permittivity, and is half way between at 0.4 Å.", "Its levels in DD-RSH-CAM aren't settled, since the exact exchange reaches too far for a supercell of this shape.", "Counting from the valence-band top, the study from r²SCAN's energies, in HSE06's gap of 1.9 eV, has (+2/+1) at 1.50 eV; (+1/0) at 1.74 eV. That puts (+2/+1) 0.44 eV and (+1/0) 0.19 eV below HSE06's conduction-band bottom.", "These further numbers aren't settled. By DD-RSH-CAM's own states, at +2, +1 and 0, (+2/+1) lies 0.51 eV below the conduction-band bottom, and (+1/0) lies 0.36 eV below the conduction-band bottom.", "The remaining notes are on the crystal's structure and ground state.", "Learned potentials relaxed some other structures of this formula and put them higher, and DFT didn't calculate them, so one may still be lower."]}, "run_times": {"this_property": ["Our DFT code, r²SCAN DFPT permittivity and Born charges with their ground state (18 atoms, 128 k-points, further k-points of its own for the field's response): 15 s on 16 vCPUs (AMD EPYC).", "Our DFT code, RPA@r²SCAN dielectric matrix at one q-point with its ground state (18 atoms, 9 k-points, 841 empty bands, 150 eV screening cutoff): 30 s on 16 vCPUs (AMD EPYC).", "Our DFT code, DD-RSH-CAM single point (18 atoms, 128 k-points): 41 s on 16 vCPUs (AMD EPYC).", "Our DFT code, r²SCAN single point (18 atoms, 98 k-points): 9 s on 4 vCPUs (Intel Xeon).", "Our DFT code, HSE06 single point (18 atoms, 128 k-points): 42 s on 16 vCPUs (AMD EPYC).", "Our DFT code, r²SCAN single point with band energies (18 atoms, 162 k-points, bands at 4 k-points): 12 s on 4 vCPUs (AMD EPYC).", "Our DFT code, r²SCAN DFPT Γ-point phonons, permittivity and Born charges with their ground state (18 atoms, 128 k-points, further k-points of its own for the field's response): 30 s on 16 vCPUs (AMD EPYC).", "pydefect, finite-size charge corrections, 19 runs: 2 to 7 s each on 4 vCPUs, summing to 65 s.", "Its runs, timed or not, include those on the perfect crystal, and the semilocal search for the defect's structures."]}}